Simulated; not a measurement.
{"formula": "Cs2TlCl5", "space_group": "Pnma", "property": "relaxed structure and formation energy", "method": {"name": "r²SCAN+rVV10", "program": "our DFT code", "known_error": "On compounds with a large volume per atom in our tests, it missed measured formation enthalpies by 0.06 eV per atom and volumes by 1.7% on average. Its competing phases and elements may have used one too. Put on one zero, their energies agreed within 0.13 meV per atom in nine of ten, but about one magnetic run in fifty ended in another state."}, "notes": ["A learned potential took the relaxation's first steps, and DFT finished it. No distortion of lower symmetry was looked for, except any that an order of spins or orbitals brings, so the crystal may be unstable against one.", "The values with spin–orbit coupling rest on a further run, with no atom moved. All the others leave it out. In our tests on six compounds, our DFT code and VASP differed by 0.01 eV per atom on average in the coupling's effect on the formation energy.", "The hull is built from a list of measured and predicted phases of these elements, in the same method. Most of those were relaxed by a learned potential and then loosely by DFT, which in a few left the potential's cell as it was.", "Without spin–orbit coupling, which lowers free atoms of Tl, Pb, Bi and Po, the cohesive energy is too high.", "A label such as Cs1 counts that element's sites, in the structure's order.", "The formation energy is relative to bcc Cs, hcp Tl and Cl₂ molecules.", "Our list of phases has no other structure of this formula, so none was compared.", "The gap of a halide in r²SCAN+rVV10 is typically 25 to 35% too narrow, by our tests."], "structure": {"cell": {"a": 9.239, "b": 7.426, "c": 14.923}, "sites": [["Cs", "4c", 0.0319, 0.25, 0.2026], ["Cs", "4c", 0.3245, 0.25, 0.9211], ["Tl", "4c", 0.3107, 0.25, 0.5706], ["Cl", "4a", 0, 0, 0], ["Cl", "4c", 0.1978, 0.25, 0.4144], ["Cl", "4c", 0.4777, 0.25, 0.7033], ["Cl", "8d", 0.1537, 0.5096, 0.6246]], "relaxed_in": "r²SCAN+rVV10", "before_relaxation": {"source": "a measured one from the Crystallography Open Database", "space_group": "Pnma", "cell": {"a": 9.337, "b": 7.493, "c": 14.861}, "sites": [["Cs", "4c", 0.0309, 0.25, 0.2038], ["Cs", "4c", 0.3233, 0.25, 0.921], ["Tl", "4c", 0.3091, 0.25, 0.5715], ["Cl", "4a", 0, 0, 0], ["Cl", "4c", 0.2023, 0.25, 0.4168], ["Cl", "4c", 0.473, 0.25, 0.7014], ["Cl", "8d", 0.157, 0.5049, 0.6249]]}}, "values": {"formation_energy_eV_per_atom": -1.74, "energy_above_hull_meV_per_atom": 0, "cohesive_energy_eV_per_atom": 3.05, "band_gap_eV": 2.27, "gap_is_direct": true, "least_direct_gap_eV": 2.27, "density_g_per_cm3": 4.2, "volume_Å3_per_atom": 32.0, "magnetic_order": "none", "formation_energy_with_spin_orbit_eV_per_atom": -1.729, "band_gap_with_spin_orbit_eV": 2.28, "least_direct_gap_with_spin_orbit_eV": 2.28, "dimensions_of_bonding": 3, "is_polar": false, "nearest_neighbours_Å": {"Tl–Cl": 2.51, "Cs–Cl": 3.51}, "neighbours": {"Cs1": "10 Cl at 3.51 to 3.71 Å", "Cs2": "10 Cl at 3.53 to 3.72 Å [1 more Cl at 4.23 Å]", "Tl": "6 Cl at 2.51 to 2.76 Å [TlCl₆ octahedron, angles 85 to 99°]", "Cl1": "2 Tl at 2.76 Å (180° apart) and 4 Cs (2 at 3.56 and 2 at 3.72 Å)", "Cl2, Cl3 and Cl4": "1 Tl at 2.51 to 2.55 Å and 4 Cs at 3.51 to 3.72 Å"}, "lowest_mixture_of_other_formulas": [{"formula": "Cs11Tl6Cl29", "space_group": "C2/m", "share_of_atoms": 0.821, "formation_energy_eV_per_atom": -1.711, "structure_is_from": "the Materials Project"}, {"formula": "Cs3TlCl6", "space_group": "Pbcm", "share_of_atoms": 0.179, "formation_energy_eV_per_atom": -1.866, "structure_is_by_analogy": true}], "energy_above_that_mixture_meV_per_atom": -1}, "measured": ["Measured at an unlisted temperature: a = 9.337 Å, b = 7.493 Å and c = 14.861 Å (Zeitschrift für Kristallographie 205, 131, 1993; COD 8104517). The relaxed volume is 1.5% smaller. In the measured cell, the relaxed fractional coordinates put every atom within 0.06 Å of its measured place.", "Measured: volume 32.49 Å³/atom (diffraction)."], "notes_on_the_results": {"notes": ["Through its 6 Cl, Tl shares corners with 2 Tl (Tl–Cl–Tl 180°). That count leaves out Cs.", "The relaxed crystal is itself among the listed phases, one from the Materials Project, and the Materials Project or the COD lists a sample in its space group.", "No moments survive from a start with parallel spins.", "The band gap is direct, at Γ."]}, "run_times": {"relaxation_and_ground_state": ["The learned potential PET-MAD, first guess at the structure, which DFT may not use (32 atoms): 12 s on 4 vCPUs (Intel Xeon).", "Our DFT code, r²SCAN+rVV10 single point, 2 runs (32 atoms): 17 s (12 k-points, spin-polarised) and 24 s (48 k-points) on 16 vCPUs (AMD EPYC).", "Our DFT code, r²SCAN+rVV10 single point (32 atoms, 8 k-points): 25 s on 4 vCPUs (AMD EPYC).", "Our DFT code, r²SCAN+rVV10 relaxation (32 atoms, 12 k-points, 5 steps): 17 s on 16 vCPUs (AMD EPYC).", "Our DFT code, r²SCAN+rVV10 single point with band energies, 2 runs (32 atoms, 12 k-points): 12 s (bands at 20 k-points) and 23 s (bands at 28 k-points) on 16 vCPUs (AMD EPYC).", "Our DFT code, r²SCAN+rVV10+SOC single point with band energies, 2 runs (32 atoms, 8 k-points, bands at 10 k-points): 35 to 37 s each on 16 vCPUs (AMD EPYC).", "Together these used 46 vCPU-minutes."]}}